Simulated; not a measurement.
{"formula": "Ca6Zn5Ge", "space_group": "Cmmm", "property": "Bader charges", "method": {"name": "r²SCAN, with Bader's analysis of the density", "program": "our DFT code", "known_error": "In our tests on over 100 crystals, our DFT code's and VASP's mean charges of an element differed by 0.01 e in the median, and by about 0.3 e at most, in perchlorates, where our DFT code's match a calculation with all the electrons."}, "notes": ["Sites are numbered by element in the order of the structure's list, and are given only where an element's atoms differ by 0.05 e or more.", "A Bader charge is not an oxidation state: in a salt it's usually smaller, and in an alloy it also counts how the atoms share the space.", "Our own script averages the atoms' charges, and gives any maximum of the density on a bond between two like atoms of a non-metal or metalloid to those atoms.", "Electrons between the atoms, as in an electride, count as an atom's unless the density has a maximum there."], "structure": {"cell": {"a": 5.14, "b": 15.48, "c": 7.295}, "sites": [["Ca", "4k", 0, 0, 0.2539], ["Ca", "8n", 0, 0.3355, 0.2495], ["Zn", "2b", 0.5, 0, 0], ["Zn", "4i", 0, 0.1674, 0], ["Zn", "4j", 0, 0.1737, 0.5], ["Ge", "2c", 0.5, 0, 0.5]], "relaxed_in": "r²SCAN", "starting_structure": "a calculated one from the Alexandria database"}, "values": {"mean_charges_e": {"Ca": 1.3, "Zn": -1.19, "Ge": -1.87}, "charges_of_unlike_sites_e": {"Zn1": -1.13, "Zn2": -1.29, "Zn3": -1.11}, "mean_basin_volumes_Å3": {"Ca": 15.2, "Zn": 32.1, "Ge": 38.5}}, "ground_state": {"method": "r²SCAN", "program": "our DFT code", "energy_above_hull_meV_per_atom": 68, "magnetic_order": "none"}, "run_times": {"this_property": ["Our DFT code, r²SCAN single point with Bader charges (12 atoms, 320 k-points): 14 s on 16 vCPUs (AMD EPYC)."]}}